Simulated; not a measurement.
{"formula": "HfZr2P", "space_group": "Cmcm", "property": "relaxed structure and formation energy", "method": {"name": "r²SCAN", "program": "dft", "known_error": "On compounds other than oxides and halides in our tests, it missed measured formation enthalpies by 0.06 eV per atom and volumes by 1.6% on average. Its competing phases and elements may have used any of our builds. Put on one zero, their energies agreed within 0.13 meV per atom in nine of ten, but about one magnetic run in fifty ended in another state."}, "notes": ["A learned potential took the relaxation's first steps, and DFT finished it. No distortion of lower symmetry was looked for, except any that an order of spins or orbitals brings, so the crystal may be unstable against one.", "The values with spin–orbit coupling rest on a further run, with no atom moved. All the others leave it out.", "The hull is built from a list of measured and predicted phases of these elements, in the same method. Most of those were relaxed by a learned potential and then loosely by DFT, which in a few left the potential's cell as it was.", "In our tests the cohesive energies of 22 transition metals missed by 0.4 eV per atom on average, and a compound carries its elements' errors in proportion.", "The states at the Fermi level are averaged over about 0.1 eV.", "The formation energy is relative to hcp Hf, ω-Zr (lower in r²SCAN than its usual form) and black P (measured enthalpies usually start from red P or else from white P, which lies higher).", "Our list of phases has no other structure of this formula, so none was compared."], "values": {"formation_energy_eV_per_atom": -0.87, "energy_above_hull_meV_per_atom": 46, "cohesive_energy_eV_per_atom": 6.15, "band_gap_eV": 0.0, "states_at_fermi_level_per_eV_per_atom": 0.86, "unenhanced_sommerfeld_coefficient_mJ_per_K2_per_mol_of_atoms": 2.03, "density_g_per_cm3": 8.24, "volume_Å3_per_atom": 19.73, "magnetic_order": "none", "formation_energy_with_spin_orbit_eV_per_atom": -0.87, "band_gap_with_spin_orbit_eV": 0.0, "states_at_fermi_level_with_spin_orbit_per_eV_per_atom": 0.88, "dimensions_of_bonding": 3, "is_polar": false, "nearest_neighbours_Å": {"Zr–P": 2.69, "Hf–P": 2.76}, "neighbours": {"Hf": "3 P (2 at 2.76 and 1 at 3.09 Å), 10 Zr (4 at 3.16, 4 at 3.27 and 2 at 3.56 Å) and 2 Hf at 3.57 Å", "Zr": "3 P (2 at 2.69 and 1 at 2.84 Å), 6 Zr (3 at 2.96 to 3.03 and 3 at 3.51 to 3.57 Å) and 5 Hf (2 at 3.16, 2 at 3.27 and 1 at 3.56 Å)", "P": "6 Zr (4 at 2.69 and 2 at 2.84 Å) and 3 Hf (2 at 2.76 and 1 at 3.09 Å)"}, "lowest_mixture_of_other_formulas": [{"formula": "Zr3P", "space_group": "P4_2/n", "share_of_atoms": 0.667, "formation_energy_eV_per_atom": -0.944, "structure_is_from": "the Materials Project"}, {"formula": "Hf3P", "space_group": "P4_2/n", "share_of_atoms": 0.333, "formation_energy_eV_per_atom": -0.86, "structure_is_from": "the Materials Project"}], "energy_above_that_mixture_meV_per_atom": 46}, "structure": {"cell": {"a": 3.571, "b": 10.411, "c": 8.492}, "sites": [["Hf", "4c", 0, 0.065, 0.25], ["Zr", "8f", 0, 0.3624, 0.0436], ["P", "4c", 0, 0.7677, 0.25]], "relaxed_in": "r²SCAN", "before_relaxation": {"source": "a calculated one from the Alexandria database", "space_group": "Cmcm", "cell": {"a": 3.605, "b": 10.36, "c": 8.474}, "sites": [["Hf", "4c", 0, 0.0637, 0.25], ["Zr", "8f", 0, 0.3622, 0.0437], ["P", "4c", 0, 0.768, 0.25]]}}, "notes_on_the_results": {"notes": ["Through its 3 P, Hf shares edges with 2 Zr, and corners with 6 Hf (Hf–P–Hf 80 to 140°) and 14 Zr. Through its 3 P, Zr shares edges with 1 Hf and 3 Zr, and corners with 7 Hf and 9 Zr (Zr–P–Zr 83 to 138°).", "No lower state came from starting with parallel or opposed spins. The first, coarse run had moments, which died in the relaxation."]}, "run_times": {"relaxation_and_ground_state": ["The learned potential PET-MAD, first guess at the structure, which DFT may not use (8 atoms): 13 s on 4 vCPUs (AMD EPYC).", "r²SCAN single point, 12 runs (8 atoms): from 11 s (240 k-points, light settings) to 32 s (240 k-points, spin-polarised, light settings) on 4 vCPUs (AMD EPYC), summing to 4.2 min.", "r²SCAN single point, 6 runs (spin-polarised, light settings): from 11 s (16 atoms, 120 k-points) to 20 s (16 atoms, 150 k-points) on 16 vCPUs (AMD EPYC), summing to 84 s.", "r²SCAN relaxation, 2 runs (8 atoms, 288 k-points, spin-polarised, 7 steps): 24 to 28 s each on 16 vCPUs (AMD EPYC).", "r²SCAN single point with band energies (8 atoms, 288 k-points, bands at 238 k-points): 12 s on 16 vCPUs (AMD EPYC).", "r²SCAN single point with density of states (8 atoms, 108 k-points, 864-point k-mesh for the density of states): 21 s on 4 vCPUs (AMD EPYC).", "r²SCAN+SOC single point with density of states (8 atoms, 108 k-points, 864-point k-mesh for the density of states): 21 s on 16 vCPUs (AMD EPYC).", "Together these used 64 vCPU-minutes."]}}